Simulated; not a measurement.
{"formula": "Ba2TbSbO6", "space_group": "Fm-3m", "property": "band gap under pressure", "method": {"name": "r²SCAN, from cells of slightly less and more volume with the shape and atoms relaxed, at 0 K", "program": "our DFT code", "known_error": "In our tests of r²SCAN on nine mostly stiff crystals without moments, the gap's dE/d ln V was on average 1.0 eV from the measured one and its dE/dP 7 meV per GPa, though a soft crystal's error per GPa can be many times that; none of those tests used our PAW files with 4f in the core."}, "notes": ["With 4f held in the core, the band edges are those of the other electrons, and the real crystal may have a 4f level between them.", "The slopes leave out spin–orbit coupling, which can change them.", "The remaining notes are on the crystal's structure and ground state.", "Tb is calculated as trivalent, with its 4f electrons held in the core, so their moment and levels are left out. Its PAW file is pslibrary's, regenerated with an added f projector that was set by agreement with VASP.", "Tb's filled 4f level can really lie above the anions' bands, and narrow the gap greatly.", "The gap in r²SCAN is usually too narrow, unless a real 4f level lies inside it.", "The ground state's values with spin–orbit coupling are our DFT code's without it, plus the changes that VASP finds in r²SCAN, since our DFT code can't add it with our PAW files that hold 4f electrons in the core."], "structure": {"cell": {"a": 8.458}, "sites": [["Ba", "8c", 0.25, 0.25, 0.25], ["Tb", "4a", 0, 0, 0], ["Sb", "4b", 0.5, 0.5, 0.5], ["O", "24e", 0.2646, 0, 0]], "relaxed_in": "r²SCAN", "starting_structure": "a measured one from the Crystallography Open Database"}, "values": {"gap_slope_with_pressure_meV_per_GPa": 80.7, "gap_slope_with_log_volume_eV": -11.7, "least_direct_gap_slope_with_log_volume_eV": -11.7, "hydrostatic_bulk_modulus_GPa": 145}, "ground_state": {"method": "r²SCAN", "program": "our DFT code", "energy_above_hull_meV_per_atom": 0, "band_gap_eV": 4.71, "band_gap_with_spin_orbit_eV": 4.7, "magnetic_order_without_4f_moments": "none"}, "notes_on_the_results": {"notes": ["With 2% less and more volume (steps of 0.02 in ln V), and the shape and atoms relaxed, the pressure changes by +3.04 and −2.77 GPa, which is a bulk modulus of 145 GPa.", "The r²SCAN gap changes by +238 meV when squeezed and by −231 meV when stretched, so dE/d ln V is −11.73 eV and dE/dP is 80.7 meV per GPa.", "The gap stays direct, so the least direct gap has nearly the same slope."]}, "run_times": {"this_property": ["Our DFT code, r²SCAN relaxation in a fixed cell, 3 runs (10 atoms, 7×7×7 k-mesh): from 12 s (1 step) to 18 s (3 steps) on 4 vCPUs (AMD EPYC), summing to 48 s.", "Our DFT code, r²SCAN single point with band energies, 3 runs (10 atoms, 4×4×4 k-mesh, bands at 22 k-points): 9 s each on 4 vCPUs (AMD EPYC), summing to 27 s.", "Together these used 5.0 vCPU-minutes."]}}